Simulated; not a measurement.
{"material": "V2GaC", "structure_type": "space group P6_3/mmc", "space_group": "P6_3/mmc (194)", "method": "Plane-wave PAW DFT, on a perfect, fully ordered crystal. r²SCAN, PBEsol and RPBE each relaxed it at 0 K within its space group, and searched its primitive cell for a lower electronic or magnetic state. Each keeps its own lattice. The main method is r²SCAN, whose lattice and moments any further method takes, with no such search. Spin–orbit coupling is left out unless it's named. The linearised Boltzmann equation was solved with harmonic phonons and their couplings from density-functional perturbation theory. It leaves out thermal expansion, anharmonicity, defects, and scattering by other electrons or by spins. A mean resistivity is that of the mean conductivity. A mean free path is the Fermi surface's ρλ over the resistivity, unless it's weighted by the current.", "lab_check": "This method missed its lab check. At room temperature the main method differed from the measured phonon-limited resistivities of 10 compounds by a factor of 1.6 on average (7 too low). Studies of one compound can differ by 70%. It differed from 16 less certain values, most of which include defects' resistance, by a factor of 1.9 on average (15 too low).", "conventional_cell_by_method": {"r²SCAN": {"a_A": 2.9166, "c_A": 12.7855}, "PBEsol": {"a_A": 2.9003, "c_A": 12.7235}, "RPBE": {"a_A": 2.9538, "c_A": 12.9716}}, "primitive_cell_in_r²SCAN": {"vectors_A": [[2.9166, 0.0, 0.0], [-1.4583, 2.5259, 0.0], [0.0, 0.0, 12.7855]], "fractional_sites": [["V", 0.3333, 0.6667, 0.5859], ["V", 0.6667, 0.3333, 0.0859], ["V", 0.6667, 0.3333, 0.4141], ["V", 0.3333, 0.6667, 0.9141], ["Ga", 0.3333, 0.6667, 0.25], ["Ga", 0.6667, 0.3333, 0.75], ["C", 0.0, 0.0, 0.0], ["C", 0.0, 0.0, 0.5]]}, "by_method": {"r²SCAN": {"resistivity_uohm_cm": {"295 K": {"along a": 17.5, "along c": 42.1, "mean": 21.7}, "373 K": {"along a": 23.5, "along c": 56.8, "mean": 29.2}, "673 K": {"along a": 45.0, "along c": 109.0, "mean": 55.9}}, "at_295_K": {"mean_free_path_nm": {"along a": 5.67, "along c": 4.53}, "current_weighted_mean_free_path_nm": {"along a": 6.21, "along c": 5.03}}, "on_the_0_K_Fermi_surface": {"electron_phonon_coupling": 0.327, "transport_coupling": {"along a": 0.371, "along c": 0.344}, "log_mean_phonon_meV": 30.9, "squared_plasma_energy_eV2": {"along a": 20.0, "along c": 8.08}}}, "PBEsol": {"resistivity_uohm_cm": {"295 K": {"along a": 14.7, "along c": 31.9, "mean": 17.9}, "373 K": {"along a": 19.9, "along c": 43.2, "mean": 24.2}, "673 K": {"along a": 38.8, "along c": 84.4, "mean": 47.3}}, "at_295_K": {"mean_free_path_nm": {"along a": 6.8, "along c": 5.54}, "current_weighted_mean_free_path_nm": {"along a": 7.36, "along c": 6.03}}, "on_the_0_K_Fermi_surface": {"electron_phonon_coupling": 0.271, "transport_coupling": {"along a": 0.305, "along c": 0.285}, "log_mean_phonon_meV": 31.6, "squared_plasma_energy_eV2": {"along a": 19.5, "along c": 8.74}}}, "RPBE": {"resistivity_uohm_cm": {"295 K": {"along a": 17.5, "along c": 36.2, "mean": 21.1}, "373 K": {"along a": 23.6, "along c": 48.9, "mean": 28.5}, "673 K": {"along a": 45.6, "along c": 95.2, "mean": 55.2}}, "at_295_K": {"mean_free_path_nm": {"along a": 5.99, "along c": 4.98}, "current_weighted_mean_free_path_nm": {"along a": 6.49, "along c": 5.38}}, "on_the_0_K_Fermi_surface": {"electron_phonon_coupling": 0.284, "transport_coupling": {"along a": 0.319, "along c": 0.298}, "log_mean_phonon_meV": 29.9, "squared_plasma_energy_eV2": {"along a": 17.5, "along c": 8.18}}}}, "mean_resistivity_at_295_K": {"range_across_methods_as_percent_of_their_mean": 19.0, "over_copper's_in_the_same_functional": {"r²SCAN": 13.1, "PBEsol": 11.1, "RPBE": 11.3}}, "convergence_in_r²SCAN_at_295_K": {"meshes": {"electrons": [25, 25, 5], "phonons": [5, 5, 1], "scattering": [24, 24, 8]}, "compared_with": "only a scattering mesh of half the divisions", "largest_change_of_the_resistivity_along_an_axis_percent": -0.3}, "run_times": ["r²SCAN relaxation of the crystal, with a search for lower electronic states, in the DFT code (8 atoms): 338 s on 32 vCPUs (AMD EPYC 9755).", "PBEsol relaxation of the crystal, with a search for lower electronic states, in the DFT code (8 atoms): 30 s on 32 vCPUs (AMD EPYC).", "RPBE relaxation of the crystal, with a search for lower electronic states, in the DFT code (8 atoms): 175 s on 32 vCPUs (Intel Xeon).", "r²SCAN phonons and phonon-limited resistivity, in the DFT code, 2 runs (8 atoms): 838 to 1,776 s each on 32 vCPUs (AMD EPYC, AMD EPYC 9755).", "PBEsol phonons and phonon-limited resistivity, in the DFT code (8 atoms): 1,174 s on 32 vCPUs (Intel Xeon).", "RPBE phonons and phonon-limited resistivity, in the DFT code, 2 runs (8 atoms): 78 to 120 s each on one H100.", "PBEsol phonons and phonon-limited resistivity, in the DFT code (8 atoms): 93 s on one H100."]}